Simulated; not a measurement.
{"material": "Sr₅Si₃ on ZnSe(110)", "family": "metallic compounds on III–V and II–VI semiconductors", "design": {"semiconductor": "ZnSe", "face": "(110)", "contact": "Sr5Si3"}, "name": "Sr₅Si₃ on ZnSe(110)", "semiconductor": "ZnSe", "semiconductor_face": "(110)", "contact": "Sr5Si3", "contact_structure": "relaxed from COD 8101453", "contact_space_group": "I4/mcm", "spin": "none, so any magnetic order is left out", "terminating_element": null, "segregated_element": null, "method": "Periodic cells of alternating semiconductor and contact, each with two interfaces and its own orientation of the contact, which takes the strain. The learned potential PET-MAD chose each cell's endings and arrangement. Our DFT code then relaxed all but the semiconductor's middle in r²SCAN (PAW, 480 eV). A barrier joins r²SCAN's Fermi level to the bulk's HSE06 band edges through the electrostatic potential in that middle, with spin–orbit coupling in the valence edge. It and the interface energy are means of the cell's two interfaces. The interface energy is against the bulk semiconductor and the strained contact, whose strain energy is the learned potential's, at the chemical potentials given, which are in the middle of any range that is left free, and against the pure element for any added atoms. That with no reservoir has each cell at the potentials that favour it least, of those that the two crystals allow. A relaxation has settled once its forces are under 0.12 eV/Å and the next step promises under 0.03 eV, or once they are under 0.35 eV/Å and two steps have gained under 0.03 eV.", "check_against_measurements": {"summary": "This method failed its comparison with measurements on such contacts. Against 47 published barriers of cleanly laid contacts on III–V crystals, nearly all pure metals and two on an antimony-covered face, it was 0.30 eV off (root mean square), and 0.19 eV too low on average. The difference between two contacts on one crystal was 0.22 eV off, which is worse than the 0.17 eV of predicting none, though the difference between two semiconductors under one metal did beat that. These compounds, the ordered alloys and interface energies are unchecked. So these values are this method's, and aren't known to be a real contact's.", "properties": {}}, "notes": ["every interface is clean and at 0 K; the search lets the outer 3 to 4 Å of each crystal mix, which for a reactive metal can take up most or all of the contact, as that may be only 11 Å thick", "the search is short and can miss the lowest arrangement, and the barriers have no image lowering or band bending", "the k-mesh is shifted to leave out the zone's centre, so states at a band's very edge aren't sampled; a negative barrier means that the Fermi level lies in the band, and its size is rough", "VASP supplied the band edges' small steps from the k-mesh to the true extrema, and the spin–orbit shift", "the comparison with measurements above has no II–VI crystal; in a separate one, electron barriers on ZnS, ZnTe and CdTe were nearly 0.4 eV too low"], "caution": "Some of these results are doubtful; see the notes after them.", "electron_barrier_eV": 0.66, "hole_barrier_eV": 1.63, "hse06_band_gap_eV": 2.29, "interface_energy_J_per_m2": -1.61, "interface_energy_with_no_reservoir_J_per_m2": -1.03, "values_are": "means over the cells", "cells_without_a_result": 0, "barrier_standard_error_eV": 0.58, "barrier_standard_error_is": "from the difference between a cell's two interfaces", "chemical_potentials_against_the_elements_eV": {"Zn": -0.85, "Se": -0.85, "Sr": -0.39, "Si": -0.65}, "cells": [{"contact_face": "(110)", "contact_strains_percent": [1.4, -0.9], "area_angstrom2": 90.8, "formula": "Se54Si14Sr27Zn48", "electron_barrier_eV": 0.66, "hole_barrier_eV": 1.63, "interface_energy_J_per_m2": -1.61, "rough_electron_barriers_at_the_semiconductors_upper_and_lower_faces_from_the_field_in_its_middle_eV": [1.25, 0.08], "depth_of_the_deepest_atom_whose_bonding_differs_from_the_bulks_angstrom": 4.0, "k_mesh": [4, 4, 1], "largest_force_eV_per_angstrom": 0.068, "relaxation_settled": true, "thickest_mixed_layer_angstrom": 4.6, "contact_atoms": 41, "contact_atoms_over_3.6_angstrom_from_the_semiconductors": 15, "structure_from_the_learned_potential": {"lattice_angstrom": [[8.015, 5.667, 0.0], [-8.015, 5.667, 0.0], [-5.895, -0.218, 40.565]], "species": ["Se", "Si", "Sr", "Se", "Se", "Si", "Si", "Zn", "Sr", "Sr", "Se", "Sr", "Se", "Sr", "Sr", "Zn", "Se", "Se", "Se", "Zn", "Zn", "Se", "Zn", "Zn", "Zn", "Zn", "Zn", "Zn", "Se", "Se", "Se", "Se", "Se", "Se", "Se", "Se", "Zn", "Zn", "Zn", "Zn", "Se", "Se", "Se", "Se", "Zn", "Zn", "Zn", "Zn", "Se", "Se", "Se", "Se", "Zn", "Zn", "Zn", "Zn", "Se", "Se", "Se", "Se", "Zn", "Zn", "Zn", "Zn", "Se", "Se", "Se", "Se", "Zn", "Zn", "Zn", "Zn", "Se", "Se", "Se", "Se", "Zn", "Zn", "Zn", "Zn", "Se", "Se", "Se", "Se", "Zn", "Zn", "Zn", "Zn", "Se", "Se", "Se", "Se", "Zn", "Zn", "Zn", "Zn", "Se", "Zn", "Zn", "Zn", "Se", "Se", "Se", "Sr", "Zn", "Se", "Se", "Sr", "Se", "Sr", "Se", "Sr", "Se", "Sr", "Sr", "Sr", "Zn", "Zn", "Si", "Si", "Si", "Sr", "Sr", "Sr", "Sr", "Si", "Si", "Si", "Sr", "Sr", "Si", "Si", "Sr", "Sr", "Sr", "Sr", "Si", "Sr", "Sr", "Sr", "Sr", "Si", "Si"], "cartesian_positions_angstrom": [[-6.796, 5.368, -16.138], [-2.233, 5.96, -15.638], [3.977, 5.295, -14.98], [-2.241, 2.055, -14.911], [2.079, 2.982, -14.505], [-0.337, 6.147, -14.3], [1.657, 7.391, -14.245], [1.698, 9.961, -13.963], [-0.059, 1.39, -12.938], [-3.723, 6.984, -12.858], [-0.997, 4.852, -12.311], [4.094, 8.306, -12.191], [5.062, 4.471, -12.254], [1.992, 4.674, -11.973], [-0.255, 8.477, -11.799], [-5.954, 4.983, -11.648], [1.989, 1.999, -10.494], [-1.792, 1.588, -10.126], [1.917, 7.053, -10.104], [0.233, 11.203, -10.142], [-4.108, 5.285, -10.128], [-2.285, 7.104, -9.935], [4.78, 5.375, -9.994], [-0.322, 5.737, -9.886], [1.996, 2.769, -8.12], [1.97, 8.418, -8.022], [-1.992, 2.824, -7.987], [-2.031, 8.51, -7.944], [3.999, 4.27, -8.036], [-0.0, 4.242, -8.024], [-0.0, 9.914, -8.018], [-4.041, 4.174, -7.957], [2.004, 7.084, -6.011], [-2.004, 7.084, -6.011], [-2.004, 1.417, -6.011], [2.004, 1.417, -6.011], [-4.007, 5.667, -6.011], [0.0, 0.0, -6.011], [0.0, 5.667, -6.011], [4.007, 5.667, -6.011], [-4.007, 4.25, -4.007], [0.0, 9.918, -4.007], [0.0, 4.25, -4.007], [4.007, 4.25, -4.007], [-2.004, 8.501, -4.007], [2.004, 2.834, -4.007], [2.004, 8.501, -4.007], [-2.004, 2.834, -4.007], [-2.004, 7.084, -2.004], [2.004, 1.417, -2.004], [2.004, 7.084, -2.004], [-2.004, 1.417, -2.004], [0.0, 0.0, -2.004], [4.007, 5.667, -2.004], [-4.007, 5.667, -2.004], [0.0, 5.667, -2.004], [0.0, 9.918, 0.0], [4.007, 4.25, 0.0], [-4.007, 4.25, 0.0], [0.0, 4.25, 0.0], [2.004, 2.834, 0.0], [-2.004, 2.834, 0.0], [-2.004, 8.501, 0.0], [2.004, 8.501, 0.0], [2.004, 1.417, 2.004], [-2.004, 1.417, 2.004], [-2.004, 7.084, 2.004], [2.004, 7.084, 2.004], [4.007, 5.667, 2.004], [0.0, 5.667, 2.004], [0.0, 0.0, 2.004], [-4.007, 5.667, 2.004], [4.007, 4.25, 4.007], [0.0, 4.25, 4.007], [0.0, 9.918, 4.007], [-4.007, 4.25, 4.007], [-2.004, 2.834, 4.007], [2.004, 8.501, 4.007], [2.004, 2.834, 4.007], [-2.004, 8.501, 4.007], [-2.004, 1.417, 6.011], [2.004, 7.084, 6.011], [2.004, 1.417, 6.011], [-2.004, 7.084, 6.011], [0.0, 5.667, 6.011], [-4.007, 5.667, 6.011], [4.007, 5.667, 6.011], [0.0, 0.0, 6.011], [-0.032, 9.889, 8.002], [0.024, 4.279, 8.019], [4.038, 4.21, 8.025], [-4.032, 4.318, 8.047], [-2.013, 2.914, 7.975], [1.991, 8.518, 7.988], [1.991, 2.819, 8.01], [-1.963, 8.432, 8.032], [-6.191, 6.891, 9.832], [4.219, 5.691, 9.93], [0.093, 5.697, 10.014], [-3.987, 5.621, 10.131], [2.059, 7.147, 10.034], [-2.233, 1.915, 10.158], [-1.947, 7.124, 10.217], [-0.128, 9.849, 11.009], [-0.094, 2.124, 11.186], [4.892, 4.707, 12.1], [0.436, 4.368, 12.131], [3.021, 2.428, 12.304], [-4.083, 4.935, 12.546], [3.6, 7.559, 12.63], [0.254, 0.649, 13.172], [-1.592, 6.372, 13.422], [0.582, 8.425, 13.769], [0.231, 2.994, 14.841], [6.252, 4.837, 14.88], [-5.819, 5.119, 15.141], [3.184, 4.792, 15.489], [1.389, 6.717, 15.355], [-4.454, 8.153, 15.462], [3.812, 7.05, 15.912], [-0.259, 5.475, 16.654], [1.763, 7.687, 18.212], [-2.377, 7.567, 17.679], [1.919, 3.326, 18.041], [-2.456, 3.412, 17.631], [-0.211, 1.048, 17.656], [-0.221, 10.098, 17.952], [-0.295, 5.47, 19.066], [4.957, 5.598, 18.844], [-5.954, 5.534, 19.938], [3.885, 2.662, 20.567], [3.878, 8.31, 20.666], [-0.74, 8.654, 20.817], [-0.58, 2.46, 20.63], [2.178, 5.469, 21.576], [-2.655, 5.487, 21.339], [8.045, 5.544, 22.588], [2.024, 2.322, 23.695], [-2.549, 1.619, 23.539], [1.954, 8.986, 23.903], [-2.241, 9.036, 24.094], [-0.327, 6.556, 23.254], [-0.399, 4.26, 23.106]]}, "structure_relaxed_in_r2scan": {"lattice_angstrom": [[8.015, 5.667, 0.0], [-8.015, 5.667, 0.0], [-5.916, -0.156, 40.571]], "species": ["Se", "Si", "Sr", "Se", "Se", "Si", "Si", "Zn", "Sr", "Sr", "Se", "Sr", "Se", "Sr", "Sr", "Zn", "Se", "Se", "Se", "Zn", "Zn", "Se", "Zn", "Zn", "Zn", "Zn", "Zn", "Zn", "Se", "Se", "Se", "Se", "Se", "Se", "Se", "Se", "Zn", "Zn", "Zn", "Zn", "Se", "Se", "Se", "Se", "Zn", "Zn", "Zn", "Zn", "Se", "Se", "Se", "Se", "Zn", "Zn", "Zn", "Zn", "Se", "Se", "Se", "Se", "Zn", "Zn", "Zn", "Zn", "Se", "Se", "Se", "Se", "Zn", "Zn", "Zn", "Zn", "Se", "Se", "Se", "Se", "Zn", "Zn", "Zn", "Zn", "Se", "Se", "Se", "Se", "Zn", "Zn", "Zn", "Zn", "Se", "Se", "Se", "Se", "Zn", "Zn", "Zn", "Zn", "Se", "Zn", "Zn", "Zn", "Se", "Se", "Se", "Sr", "Zn", "Se", "Se", "Sr", "Se", "Sr", "Se", "Sr", "Se", "Sr", "Sr", "Sr", "Zn", "Zn", "Si", "Si", "Si", "Sr", "Sr", "Sr", "Sr", "Si", "Si", "Si", "Sr", "Sr", "Si", "Si", "Sr", "Sr", "Sr", "Sr", "Si", "Sr", "Sr", "Sr", "Sr", "Si", "Si"], "cartesian_positions_angstrom": [[-6.818, 5.331, -16.066], [-2.26, 5.816, -15.592], [4.043, 5.288, -14.99], [-2.276, 2.116, -14.841], [2.134, 2.956, -14.505], [-0.457, 6.256, -14.19], [1.668, 7.274, -14.226], [1.678, 9.823, -13.984], [-0.034, 1.342, -13.027], [-3.681, 6.978, -12.88], [-0.988, 4.757, -12.288], [4.15, 8.289, -12.184], [5.082, 4.485, -12.212], [1.996, 4.669, -12.028], [-0.261, 8.483, -11.725], [-5.959, 4.983, -11.703], [2.019, 1.981, -10.452], [-1.762, 1.564, -10.092], [1.939, 7.003, -10.084], [0.303, 11.29, -10.103], [-4.189, 5.359, -10.089], [-2.278, 7.077, -9.916], [4.722, 5.413, -9.981], [-0.331, 5.674, -9.919], [1.999, 2.782, -8.113], [1.971, 8.415, -8.043], [-1.991, 2.826, -7.995], [-2.033, 8.511, -7.958], [4.003, 4.27, -8.018], [0.001, 4.241, -8.008], [0.004, 9.918, -8.034], [-4.044, 4.177, -7.961], [2.004, 7.084, -6.011], [-2.004, 7.084, -6.011], [-2.004, 1.417, -6.011], [2.004, 1.417, -6.011], [-4.007, 5.667, -6.011], [0.0, 0.0, -6.011], [0.0, 5.667, -6.011], [4.007, 5.667, -6.011], [-4.007, 4.25, -4.007], [0.0, 9.918, -4.007], [0.0, 4.25, -4.007], [4.007, 4.25, -4.007], [-2.004, 8.501, -4.007], [2.004, 2.834, -4.007], [2.004, 8.501, -4.007], [-2.004, 2.834, -4.007], [-2.004, 7.084, -2.004], [2.004, 1.417, -2.004], [2.004, 7.084, -2.004], [-2.004, 1.417, -2.004], [0.0, 0.0, -2.004], [4.007, 5.667, -2.004], [-4.007, 5.667, -2.004], [0.0, 5.667, -2.004], [0.0, 9.918, 0.0], [4.007, 4.25, 0.0], [-4.007, 4.25, 0.0], [0.0, 4.25, 0.0], [2.004, 2.834, 0.0], [-2.004, 2.834, 0.0], [-2.004, 8.501, 0.0], [2.004, 8.501, 0.0], [2.004, 1.417, 2.004], [-2.004, 1.417, 2.004], [-2.004, 7.084, 2.004], [2.004, 7.084, 2.004], [4.007, 5.667, 2.004], [0.0, 5.667, 2.004], [0.0, 0.0, 2.004], [-4.007, 5.667, 2.004], [4.007, 4.25, 4.007], [0.0, 4.25, 4.007], [0.0, 9.918, 4.007], [-4.007, 4.25, 4.007], [-2.004, 2.834, 4.007], [2.004, 8.501, 4.007], [2.004, 2.834, 4.007], [-2.004, 8.501, 4.007], [-2.004, 1.417, 6.011], [2.004, 7.084, 6.011], [2.004, 1.417, 6.011], [-2.004, 7.084, 6.011], [0.0, 5.667, 6.011], [-4.007, 5.667, 6.011], [4.007, 5.667, 6.011], [0.0, 0.0, 6.011], [-0.031, 9.881, 7.977], [0.022, 4.289, 8.017], [4.033, 4.211, 8.02], [-4.029, 4.313, 8.035], [-2.006, 2.914, 7.99], [1.99, 8.521, 7.995], [1.984, 2.818, 8.028], [-1.965, 8.43, 8.044], [-6.208, 6.885, 9.834], [4.19, 5.696, 9.93], [0.082, 5.704, 10.028], [-3.993, 5.642, 10.103], [2.061, 7.142, 10.015], [-2.198, 1.879, 10.144], [-1.954, 7.13, 10.199], [-0.18, 9.894, 10.996], [-0.092, 2.134, 11.23], [4.864, 4.734, 12.094], [0.436, 4.364, 12.125], [3.058, 2.422, 12.292], [-4.088, 4.945, 12.497], [3.597, 7.572, 12.63], [0.229, 0.658, 13.212], [-1.59, 6.309, 13.516], [0.558, 8.409, 13.7], [0.314, 3.012, 14.87], [6.21, 4.806, 14.871], [-5.789, 5.038, 15.078], [3.178, 4.839, 15.606], [1.376, 6.778, 15.376], [-4.461, 8.182, 15.467], [3.813, 7.105, 15.902], [-0.288, 5.486, 16.646], [1.8, 7.66, 18.276], [-2.375, 7.564, 17.697], [1.943, 3.34, 18.117], [-2.455, 3.433, 17.633], [-0.189, 1.065, 17.832], [-0.184, 10.084, 17.912], [-0.28, 5.465, 19.09], [4.994, 5.611, 18.821], [-5.959, 5.563, 19.991], [3.931, 2.72, 20.636], [3.875, 8.33, 20.705], [-0.743, 8.663, 20.815], [-0.602, 2.529, 20.671], [2.184, 5.483, 21.574], [-2.664, 5.517, 21.369], [8.053, 5.58, 22.651], [2.007, 2.332, 23.72], [-2.549, 1.637, 23.547], [1.96, 8.983, 23.9], [-2.286, 9.016, 24.01], [-0.304, 6.609, 23.216], [-0.37, 4.32, 23.119]]}}], "notes_on_the_results": {"notes": ["in cell 1 the two interfaces together are rich in the semiconductor's anions, as the search could choose among a face's endings and add atoms; a real contact with fewer to draw on could have another barrier", "at electron barriers under 0.22 eV the Fermi level is inside r²SCAN's own conduction band, whose electrons may hold the barrier up", "in its cell the two crystals have mixed, so the interface isn't abrupt: the barrier there is that of the mixed layer found, and not of the contact's own crystal and face, and the interface energy includes the heat of that reaction, as far as this thin cell and short search let it go", "the search could add or remove atoms at the chemical potentials given, as if from a reservoir, and the interface energy includes what that gained; had the two crystals been their only source, with pure elements left over, the same cells would give −1.03 J/m², or less if those elements reacted in turn", "the calculated gap is 0.2 to 0.4 eV narrower than the measured one"]}, "run_times": ["structure search with the learned potential PET-MAD (143 atoms): 672 s on 16 vCPUs (AMD EPYC).", "r²SCAN relaxation in our DFT code (143 atoms): 474 s on 16 vCPUs (AMD EPYC).", "r²SCAN single point in our DFT code (143 atoms): 626 s on 60 vCPUs (Intel Xeon)."]}